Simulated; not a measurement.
{"formula": "Pa3Pu2O9", "space_group": "I-4m2", "property": "band gap", "method": {"name": "HSE06, without phonons or spin–orbit coupling", "program": "dft"}, "notes": ["HSE06 exaggerates a metal's splitting of the spins, and can make a half-metal of one that really has no such gap, or no moments.", "The calculation keeps the crystal's symmetry, so it could miss a gap that needs orbitals or charges to order, or atoms to pair.", "The remaining notes are on the crystal's structure and ground state.", "Few compounds of Pa have been made, so a missing competing phase is likelier than usual.", "A partly filled 5f shell has several states in r²SCAN, and a calculation can end in one that is up to 0.1 eV per atom above the lowest, with another gap and another ranking of the magnetic orders.", "The ground state's moments on protactinium and plutonium are the spins alone, without the orbital moments that spin–orbit coupling brings. The real moments on protactinium and plutonium, and their order, may be quite different, or they may vanish.", "r²SCAN can give a metal moments that are too large, or that the real one lacks, and can choose the wrong order."], "caution": "Some of these results are doubtful; see the notes after them.", "values": {"band_gap_eV": 0.0, "gap_of_one_spin_eV": 5.24}, "structure": {"cell": {"a": 3.845, "c": 27.449}, "sites": [["Pa", "2a", 0, 0, 0], ["Pa", "4e", 0, 0, 0.3985], ["Pu", "4e", 0, 0, 0.1992], ["O", "2c", 0, 0.5, 0.25], ["O", "4f", 0, 0.5, 0.0484], ["O", "4f", 0, 0.5, 0.1447], ["O", "4f", 0, 0.5, 0.5502], ["O", "4f", 0, 0.5, 0.6481]], "relaxed_in": "r²SCAN", "starting_structure": "a calculated one from the Alexandria database"}, "ground_state": {"method": "r²SCAN", "program": "dft", "energy_above_hull_meV_per_atom": 29, "band_gap_eV": 0.0, "band_gap_with_spin_orbit_eV": 0.0, "magnetic_order": "ferromagnetic"}, "notes_on_the_results": {"notes": ["It is a half-metal in HSE06: the minority spin has a gap of 5.24 eV, with the Fermi level about 4.6 eV above the gap's lower edge.", "HSE06's state is the lower of two that were found with the d or f orbitals filled differently, by 4 meV per atom.", "In r²SCAN it is a half-metal too.", "The remaining notes are on the crystal's structure and ground state.", "r²SCAN puts the filled 5f levels of protactinium and plutonium too high and the empty ones too low, which can close a gap, and then makes its magnetic order unreliable. Such salts are usually insulators, so the real crystal may well have a gap.", "Spin–orbit coupling takes the ground state's density of states at the Fermi level from 0.42 to 0.73 per eV per atom. So large a change may come from a sharp peak, and is then unreliable."], "on_the_method": {"known_error": "In our tests HSE06 and r²SCAN disagreed on which magnets are half-metals, as on Co₂MnSi and Co₂FeSi, and we have no test of one spin's gap against measurement."}}, "run_times": {"this_property": ["HSE06 single point with band energies, 3 runs (14 atoms, 81 k-points, bands at 14 k-points, spin-polarised): 8.2 to 90 min each on 16 vCPUs, summing to 2.4 h.", "PBEsol+U single point, 3 runs (14 atoms, 25 k-points, spin-polarised): 85 s to 4.0 min each on 4 vCPUs (Intel Xeon), summing to 8.4 min.", "PBEsol+U search for the lowest filling of the orbitals (14 atoms, 25 k-points, spin-polarised, light settings): 23 min on 4 vCPUs (Intel Xeon).", "HSE06 single point with band energies, with its SCF unconverged, 3 runs (14 atoms, 81 k-points, bands at 14 k-points, spin-polarised): 3.2 to 4.7 min each on 16 vCPUs (Intel Xeon), summing to 12 min.", "Together these used 44 vCPU-hours."]}}